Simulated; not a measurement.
{"formula": "Ca2CrNb2O8", "space_group": "P-1", "property": "magnetic ordering temperature, exchange couplings and magnons", "method": {"name": "r²SCAN+U (U = 1 eV on Cr) fit to collinear orders' energies, with a classical Monte Carlo", "program": "The DFT code and UppASD 6.0.2", "known_error": "On oxides and fluorides with a U it was mostly too low, and came within a quarter of the measured ordering temperature for 7 of 9 in our first test but only 1 of 11 in a second, where it gave 0.1 to 2 times the measured one, and it was far too high for a ferromagnetic iodide."}, "notes": ["The couplings are from the energies of collinear orders, with the relaxed crystal held. 16 runs were made, in cells of up to 52 atoms. The k-meshes have 16 to 36 points.", "The Curie–Weiss temperature is much rougher than an ordering temperature, and can have the wrong sign where couplings compete.", "A coupling's neighbours are the number of such pairs that an atom of its first site has, on average.", "With the same couplings, quantum spins S would have mean-field and Curie–Weiss temperatures (S + 1)/S times as large as these classical ones.", "With a U the couplings and magnons may still be too strong. Classical spins order too low, which can hide that in the temperature.", "The remaining notes are on the crystal's structure and ground state.", "In our tests on oxides, the gap in r²SCAN with a U missed measured ones by 0.5 eV on average, and was about as often too wide as too narrow.", "r²SCAN+U can choose the wrong magnetic order, or give one to a crystal that really has none."], "caution": "Some of these results are doubtful; see the notes after them.", "values": {"neel_temperature_K": 7.1, "mean_field_temperature_K": 65, "curie_weiss_temperature_K": -69, "model_keeps_the_order": true, "magnon_bandwidth_meV": 5.7, "fastest_magnon_speed_km_per_s": 2.2, "mean_spins_with_what_they_induce_μB": {"Cr": 4.0}, "chief_couplings": [{"pair": "Cr–Cr", "distance_Å": 3.16, "neighbours": 1, "spins": "opposed", "J_meV": -2.5}, {"pair": "Cr–Cr", "distance_Å": 3.5, "neighbours": 1, "spins": "opposed", "J_meV": -14.4}, {"pair": "Cr–Cr", "distance_Å": 5.25, "neighbours": 1, "spins": "opposed", "J_meV": -0.25}, {"pair": "Cr–Cr", "distance_Å": 5.3, "neighbours": 1, "spins": "opposed", "J_meV": -0.17}, {"pair": "Cr–Cr", "distance_Å": 5.37, "neighbours": 2, "spins": "parallel", "J_meV": -0.34}, {"pair": "Cr–Cr", "distance_Å": 6.51, "neighbours": 2, "spins": "parallel", "J_meV": 0.12}]}, "structure": {"cell": {"a": 5.374, "b": 6.507, "c": 9.759, "alpha": 105.47, "beta": 90.71, "gamma": 92.32}, "sites": [["Ca", "2i", 0.2471, 0.0404, 0.4158], ["Ca", "2i", 0.2539, 0.6166, 0.5833], ["Cr", "2i", 0.2623, 0.8464, 0.9928], ["Nb", "2i", 0.2428, 0.493, 0.2309], ["Nb", "2i", 0.2477, 0.2174, 0.7718], ["O", "2i", 0.0096, 0.3569, 0.6288], ["O", "2i", 0.0394, 0.2708, 0.1286], ["O", "2i", 0.0945, 0.735, 0.1479], ["O", "2i", 0.1605, 0.9583, 0.6317], ["O", "2i", 0.3336, 0.3553, 0.3721], ["O", "2i", 0.4088, 0.0708, 0.8898], ["O", "2i", 0.4286, 0.5086, 0.8564], ["O", "2i", 0.4938, 0.7606, 0.3717]], "relaxed_in": "r²SCAN+U (U = 1 eV on Cr)", "starting_structure": "a calculated one from the Materials Project"}, "ground_state": {"method": "r²SCAN+U", "program": "dft", "energy_above_hull_meV_per_atom": 122, "magnetic_order": "antiferromagnetic"}, "notes_on_the_results": {"notes": ["They are fitted to E = −Σ J e·e over pairs of unit vectors, so a positive J favours parallel spins. There are 7 couplings, out to 9.8 Å, which take in those of longer bonds. Of the couplings, 1 is too small to tell from none, and taken as none. The fit misses the energies by 0.01 meV per spin, where those energies span 17 meV per spin.", "All of one atom's couplings add up to: Cr +16.9 meV. In such a sum each counts as positive where it favours this order. In the model, parallel spins lie 17 meV per spin above this order, with the structure held.", "In the model this order is stable against every small turn, so no spiral, canting or other order lies lower.", "In one direction its order has next to no stiffness, since its layers or chains are hardly coupled or since couplings cancel, and a lone layer or chain of such spins never quite orders. So the Monte Carlo's figure is only an estimate: the temperature at which the order spreads across the finite sample that was simulated, or across one of its layers. Whether and where the real crystal orders would depend on its anisotropy and on quantum fluctuations, which are left out.", "The magnons are from linear spin-wave theory without anisotropy. The long waves' speed in the slowest direction couldn't be settled.", "The remaining notes are on the crystal's structure and ground state.", "The lowest calculated mixture of competing phases rests on the fitted energy of Cr, with which that metal's compounds are usually off by 0.1 eV for each of its atoms, and seldom by over 0.3. Alloys and other metal-rich compounds of Cr are left out in r²SCAN+U, and one of them might lower the mixture."]}, "run_times": {"this_property": ["r²SCAN+U single point, 16 runs (spin-polarised): from 13 s (26 atoms, 36 k-points) to 43 s (52 atoms, 18 k-points) on 16 vCPUs, summing to 6.8 min.", "UppASD, classical Heisenberg Monte Carlo temperature scan with the model's ground state and spin waves (2 spins and 8 couplings per cell, supercells of some thousands of spins): 35 s on 16 vCPUs (AMD EPYC).", "Together these used 2.0 vCPU-hours."]}}